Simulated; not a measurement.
{"formula": "LaC2", "space_group": "I4/mmm", "property": "relaxed structure and ground state", "method": {"name": "optB88-vdW", "program": "VASP 6.6.1", "in_general": "The crystal is relaxed with density functional theory in VASP, a plane-wave PAW code, using optB88-vdW, a nonlocal van der Waals functional, with spin. DFT starts from a learned potential's guess (PET-MAD or PET-OMat) where that lies near the starting structure, and from the starting structure too where the guess goes far. A few collinear magnetic orders are tried wherever a moment survives, and the relaxation keeps the starting symmetry unless such an order lowers it. All this is at 0 K, for perfectly ordered crystals, without zero-point energy, spin–orbit coupling or a Hubbard U. VASP gives the energies, forces and stresses, and our own optimiser moves the atoms and the cell, with the stress corrected for the finite cutoff."}, "values": {"volume_Å3_per_atom": 17.02, "density_g_per_cm3": 5.3, "formation_energy_eV_per_atom": -0.303, "band_gap_eV": 0.0, "magnetic_order": "none"}, "structure": {"cell": {"a": 3.941, "c": 6.574}, "sites": [["La", "2a", 0, 0, 0], ["C", "4e", 0, 0, 0.4017]], "relaxed_in": "optB88-vdW", "starting_structure": "a measured one from the Crystallography Open Database", "before_relaxation": {"space_group": "I4/mmm", "cell": {"a": 3.934, "c": 6.572}, "sites": [["La", "2a", 0, 0, 0], ["C", "4e", 0, 0, 0.403]]}}, "measured": ["Measured at an unlisted temperature: a = 3.934 Å and c = 6.572 Å (Atoji et al., Journal of the American Chemical Society 80, 1804, 1958; COD 4124622). The relaxed volume is 0.4% larger. In the measured cell, the relaxed fractional coordinates put every atom within 0.01 Å of its measured place."], "notes_on_the_results": {"notes": ["Relaxed LaC₂: space group I4/mmm, 3 atoms in the primitive cell, 17.02 Å³ per atom, 5.30 g/cm³", "Neighbours: La has 10 C (2 at 2.64 and 8 at 2.86 Å) and 4 La at 3.94 Å. C has 1 C at 1.29 Å and 5 La (1 at 2.64 and 4 at 2.86 Å).", "Formation energy: −0.303 eV per atom, from double hcp La (space group P6_3/mmc) and graphite (space group P6_3/mmc).", "Magnetism: no moments. No lower state came from starting with parallel spins.", "Band gap (optB88-vdW): none, so it is a metal. The density of states at the Fermi level, averaged over about 0.1 eV, is 0.35 per eV per atom."]}, "run_times": {"this_calculation": ["VASP, optB88-vdW single point, 3 runs (3 atoms, light settings): from 17 s (432 k-points, spin-polarised) to 21 s (5×5×5 k-mesh, spin-polarised) on 16 vCPUs (AMD EPYC), summing to 55 s.", "The learned potential PET-OMat, finite-difference Hessian to precondition DFT's relaxation, 2 runs (3 atoms): 8 to 10 s each on 4 vCPUs (Intel Xeon).", "VASP, optB88-vdW relaxation, 2 runs (3 atoms): 60 s (432 k-points, 4 steps) and 1.8 min (2,304 k-points, 3 steps) on 16 vCPUs.", "VASP, optB88-vdW single point with band energies (3 atoms, 800 k-points, bands at 194 k-points): 32 s on 16 vCPUs (Intel Xeon).", "Together these used 70 vCPU-minutes."]}}